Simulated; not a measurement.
{"series": "On bare MgO(100), one Mg atom takes one CH₃COO after another", "what_changes": "their number", "about": "These values are gathered from the members' own records, and the series may have further members that aren't given here. A pair of members is compared in the methods that have both. The methods disagree on it if two put it in opposite orders, each by more than any stated margin, and it's otherwise too close to tell if one is within that margin. Signs are counted likewise. A percentage is null where the mean size is within the margin. Agreement between methods doesn't show that they're right.", "quantities": [{"quantity": "the energy to take up the last ligand from its acid, in eV", "methods_and_checks": ["A model of a step in thermal atomic layer etching. Materials and reagents are varied systematically, so this pair needn't be a known or workable etch. Each value is the energy of its equation's right side less the left, so a large positive one is a very unfavourable step. What isn't in square brackets is a gas. Each gas is the one written molecule, though some would condense or form dimers, as those of Al and Ga do strongly. Plane-wave PAW DFT, with no zero-point terms. Learned potentials proposed the structures, r²SCAN+rVV10 converged them, and any other method is a single point on those. RPBE has no dispersion term, so can put a state that dispersion binds, as it does a large adsorbed molecule, far too high. This sort missed our check against whether acetylacetone etches oxide powders continuously, a little or not at all, which tests only an order. Over 9 cases, the energy of an atom's whole removal from one flat face in r²SCAN+rVV10 put 7 of 20 like pairs (35%) in the measured order, where the mark was 75% and chance gives 50%. So these energies alone don't tell which oxides an acid etches. No other acid was tested. Split afterwards, 4 of 6 pairs of one valence were right, but only 3 of the other 14. The likely reason is that these energies lack the entropy of the gas that is used up, and so favour a metal that takes more ligands. With two or more ligands on the atom, one search alone can miss a far lower form. "], "members": [{"member": "1", "note": "[surface] + CH₃COOH → [Mg with 1 CH₃COO, 1 H].", "r²SCAN+rVV10": -1.62, "HSE06-D3(BJ)": -1.66, "rev-vdW-DF2": -1.35, "RPBE": -0.7, "ωB97M-V": -1.57}, {"member": "2", "note": "[Mg with 1 CH₃COO, 1 H] + CH₃COOH → [Mg with 2 CH₃COO, 2 H]. By a learned potential, the surface with 2 CH₃COO on its Mg atom and 2 H on its O atoms is metastable by about 0.9 eV.", "r²SCAN+rVV10": -0.97, "HSE06-D3(BJ)": -0.91, "rev-vdW-DF2": -0.76, "RPBE": -0.08, "ωB97M-V": -0.91}], "agreement": {"margin": 0.03, "all methods but RPBE": {"on_each_member's_sign": {"agree": 2, "disagree": 0}, "on_each_pair's_order": {"agree": 1, "disagree": 0}}, "all methods": {"on_each_member's_sign": {"agree": 2, "disagree": 0}, "on_each_pair's_order": {"agree": 1, "disagree": 0}}, "HSE06-D3(BJ) against r²SCAN+rVV10": {"on_each_member's_sign": {"agree": 2, "disagree": 0}, "on_each_pair's_order": {"agree": 1, "disagree": 0}, "mean_difference": 0.01, "mean_absolute_difference_as_percent_of_the_mean_size": 3.9, "mean_absolute_difference_in_changes_between_members_as_percent_of_their_mean_size": 15.4}, "rev-vdW-DF2 against r²SCAN+rVV10": {"on_each_member's_sign": {"agree": 2, "disagree": 0}, "on_each_pair's_order": {"agree": 1, "disagree": 0}, "mean_difference": 0.24, "mean_absolute_difference_as_percent_of_the_mean_size": 18.5, "mean_absolute_difference_in_changes_between_members_as_percent_of_their_mean_size": 9.2}, "ωB97M-V against r²SCAN+rVV10": {"on_each_member's_sign": {"agree": 2, "disagree": 0}, "on_each_pair's_order": {"agree": 1, "disagree": 0}, "mean_difference": 0.055, "mean_absolute_difference_as_percent_of_the_mean_size": 4.2, "mean_absolute_difference_in_changes_between_members_as_percent_of_their_mean_size": 1.5}, "RPBE against r²SCAN+rVV10": {"on_each_member's_sign": {"agree": 2, "disagree": 0}, "on_each_pair's_order": {"agree": 1, "disagree": 0}, "mean_difference": 0.905, "mean_absolute_difference_as_percent_of_the_mean_size": 69.9, "mean_absolute_difference_in_changes_between_members_as_percent_of_their_mean_size": 4.6}}}]}